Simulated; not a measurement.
{"formula": "C6H6N2O", "space_group": "P2_1/c", "property": "relaxed structure and formation energy", "method": {"name": "r²SCAN+rVV10", "program": "dft", "known_error": "On molecular and organic crystals with hydrogen in our tests, none with a Hubbard U, it put 14 formation energies 0.1 eV per atom below their measured enthalpies, and made volumes 5% too small, on average. Its competing phases and elements may have used any of our builds. Put on one zero, their energies agreed within 0.13 meV per atom in nine of ten, but about one magnetic run in fifty ended in another state."}, "notes": ["The hull is built from a list of measured and predicted phases of these elements, in the same method. Most of those were relaxed by a learned potential and then loosely by DFT, which in a few left the potential's cell as it was.", "The formation energy leaves out zero-point energy, which matters with so much hydrogen, and in our tests those of compounds rich in N–H bonds lay 0.06 to 0.19 eV per atom below their measured enthalpies.", "The cohesive energy is relative to free atoms, and not to free molecules.", "An organic compound can lie far above the hull and still keep, since its bonds change only over high barriers.", "The groups are judged by their atoms' distances, and leave out bonds to metals.", "A label such as C1 counts that element's sites, in the structure's order.", "The formation energy is relative to graphite, H₂ molecules, O₂ molecules and N₂ molecules.", "In a crystal of molecules, the gap in r²SCAN+rVV10 was typically 35 to 45% narrower than by G₀W₀ in our tests."], "values": {"formation_energy_eV_per_atom": -0.184, "energy_above_hull_meV_per_atom": 181, "cohesive_energy_eV_per_atom": 5.03, "band_gap_eV": 3.42, "gap_is_direct": true, "least_direct_gap_eV": 3.42, "density_g_per_cm3": 1.47, "volume_Å3_per_atom": 9.17, "magnetic_order": "none", "covalent_groups_of_non_metals_per_formula_unit": {"C6H6N2O": 1}, "dimensions_of_bonding": 0, "is_polar": false, "nearest_neighbours_Å": {"H–N": 1.02, "C–H": 1.08, "C–O": 1.25, "C–N": 1.33, "C–C": 1.39}, "neighbours": {"C1 and C2": "1 H at 1.09 Å, 1 N at 1.33 to 1.34 Å and 1 C at 1.39 Å (N–C–C 123°)", "C3 and C4": "1 H at 1.08 Å and 2 C at 1.39 Å (C–C–C 119°)", "C5": "3 C (2 at 1.39 and 1 at 1.49 Å)", "C6": "1 O at 1.25 Å, 1 N at 1.33 Å and 1 C at 1.49 Å", "H1, H2, H3 and H4": "1 C at 1.08 to 1.09 Å", "H5 and H6": "1 N at 1.02 Å, facing 1 O at 1.86 to 1.89 Å (N–H···O 162 to 174°)", "O": "1 C at 1.25 Å", "N1": "2 C at 1.33 and 1.34 Å (118° apart)", "N2": "2 H at 1.02 Å (120° apart) and 1 C at 1.33 Å"}, "lowest_mixture_of_other_formulas": [{"formula": "NH4CH2O2N", "space_group": "Ibam", "share_of_atoms": 0.367, "formation_energy_eV_per_atom": -0.731, "structure_is_from": "the Materials Project"}, {"formula": "C", "share_of_atoms": 0.367}, {"formula": "NH3", "space_group": "P2_13", "share_of_atoms": 0.267, "formation_energy_eV_per_atom": -0.365, "structure_is_from": "the Materials Project"}], "energy_above_that_mixture_meV_per_atom": 181}, "measured": ["Measured at 173 K: a = 10.176 Å, b = 5.732 Å, c = 10.034 Å and β = 98.04° (Crystal Growth & Design, 2003; COD 4505655). The relaxed volume is 5.0% smaller. In the measured cell, the relaxed fractional coordinates put every atom but H within 0.07 Å of its measured place, and every H within 0.25 Å. A measured place of H is often rough, above all where it was found with X-rays, which hardly see H and put it too near the atom that it is bonded to.", "Measured: volume 9.32 Å³/atom (90 K, diffraction).", "Measured: volume 10.04 Å³/atom (300 K, diffraction)."], "structure": {"cell": {"a": 9.992, "b": 5.662, "c": 9.882, "beta": 100.2}, "sites": [["C", "4e", 0.0877, 0.0691, 0.1735], ["C", "4e", 0.1567, 0.1872, 0.5147], ["C", "4e", 0.1866, 0.5974, 0.66], ["C", "4e", 0.2556, 0.1543, 0.9903], ["C", "4e", 0.2728, 0.5539, 0.5663], ["C", "4e", 0.3776, 0.7279, 0.5411], ["H", "4e", 0.0176, 0.0356, 0.2437], ["H", "4e", 0.1414, 0.0205, 0.46], ["H", "4e", 0.1932, 0.7592, 0.7194], ["H", "4e", 0.3197, 0.1929, 0.9154], ["H", "4e", 0.4082, 0.6517, 0.2408], ["H", "4e", 0.494, 0.4992, 0.1261], ["O", "4e", 0.4094, 0.7569, 0.9251], ["N", "4e", 0.0733, 0.2276, 0.6041], ["N", "4e", 0.433, 0.6354, 0.1458]], "relaxed_in": "r²SCAN+rVV10", "before_relaxation": {"source": "a measured one from the Crystallography Open Database", "space_group": "P2_1/c", "cell": {"a": 10.176, "b": 5.732, "c": 10.034, "beta": 98.04}, "sites": [["C", "4e", 0.0875, 0.0664, 0.172], ["C", "4e", 0.1559, 0.1972, 0.513], ["C", "4e", 0.1847, 0.5978, 0.6584], ["C", "4e", 0.2535, 0.1474, 0.9885], ["C", "4e", 0.2701, 0.5566, 0.564], ["C", "4e", 0.3743, 0.7298, 0.5387], ["H", "4e", 0.04, 0.0443, 0.2373], ["H", "4e", 0.1396, 0.0523, 0.4616], ["H", "4e", 0.1988, 0.7407, 0.7155], ["H", "4e", 0.3207, 0.1818, 0.9304], ["H", "4e", 0.3995, 0.6601, 0.2218], ["H", "4e", 0.48, 0.5268, 0.1295], ["O", "4e", 0.4061, 0.7492, 0.9241], ["N", "4e", 0.0726, 0.2337, 0.6029], ["N", "4e", 0.4285, 0.6422, 0.1423]]}}, "notes_on_the_results": {"notes": ["DFT reaches this structure both by itself and after a learned potential has taken the relaxation's first steps. No distortion of lower symmetry was looked for, except any that an order of spins or orbitals brings, so the crystal may be unstable against one.", "Its volume ends 5% smaller than in the measured structure from which it began. The calculation leaves out thermal and zero-point expansion.", "The strongest bonds, judged by their lengths, form separate C₆H₆ON₂ groups, and the shortest contact between those is H–O at 1.86 Å. Between atoms other than H it is O–N at 2.88 Å.", "Another structure of this formula, a measured one (COD 4511296) in space group P2_1/c too, made of separate C₆H₆ON₂ molecules whose atoms are bonded differently, lies 3 meV per atom below the crystal, which counts as a tie, and its volume is about 3% smaller.", "No moments survive from a start with parallel spins.", "The band gap is direct, at the zone-boundary point k = (0.5, 0, 0). Here k is in the reciprocal axes of the conventional cell."]}, "run_times": {"relaxation_and_ground_state": ["The learned potential PET-MAD, first guess at the structure, which DFT may not use (60 atoms): 26 s on 4 vCPUs (AMD EPYC).", "r²SCAN+rVV10 single point, 2 runs (60 atoms, spin-polarised): 12 s (18 k-points) and 13 s (16 k-points) on 16 vCPUs (AMD EPYC).", "r²SCAN+rVV10 relaxation, 5 runs (60 atoms): from 9 s (16 k-points, 2 steps) to 22 s (18 k-points, 13 steps) on 16 vCPUs (AMD EPYC), summing to 73 s.", "r²SCAN+rVV10 single point with band energies, 2 runs (60 atoms, 16 k-points): 9 s (bands at 14 k-points) and 20 s (bands at 74 k-points) on 16 vCPUs (AMD EPYC).", "Together these used 36 vCPU-minutes."]}}